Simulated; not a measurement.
{"formula": "Ti2Cr", "space_group": "Cmcm", "property": "magnetic ground state among collinear orders", "method": {"name": "r²SCAN", "program": "dft", "known_error": "On metals of V to Ni other than oxides and halides in our tests, it told rightly whether a magnet has a net moment or is an antiferromagnet in 82 of 96, made strong magnets' net moments 14% too large on average, and gave moments to 13 of 22 that have no magnetic order. Its competing phases and elements may have used any of our builds. Put on one zero, their energies agreed within 0.13 meV per atom in nine of ten, but about one magnetic run in fifty ended in another state."}, "notes": ["The moments are spins alone, and a site's is that within a sphere whose radius is about 0.4 of its atom's shortest bond.", "A label such as Ti1 counts that element's sites, in the structure's order.", "r²SCAN puts the magnetic metals Cr, Fe and Co too low in energy beside many of their compounds, so one that has been made can seem unstable, most of all where that element is among its competing phases.", "Plain r²SCAN's moments in the antiferromagnetic metals that we tested were about right where the measured ones are large, but 1 to 2 μB too high where those are about 2 μB or less. Plain r²SCAN also gives moments, small or large, to many metals that have no magnetic order.", "r²SCAN's large moments on Cr made several metals' volumes over 5% too large in our tests."], "caution": "Some of these results are doubtful; see the notes after them.", "values": {"magnetic_order": "antiferromagnetic", "kind_of_order_is_decided_in_this_method": true, "net_moment_μB_per_formula_unit": 0.0, "site_moments_μB": {"Ti1": [0.09, -0.09], "Ti2": [0.81, -0.81], "Cr": [3.23, -3.23]}, "list_of_orders": [{"order": "the ground state's order (spins opposed in all of the Cr–Cr pairs at 3.13 Å, all at 3.19 Å and half at 5.42 Å)", "energy_meV_per_magnetic_atom": -207}, {"order": "spins opposed in none of the Cr–Cr pairs at 3.13 Å, all at 3.19 Å and half at 5.42 Å", "energy_meV_per_magnetic_atom": -66}, {"order": "spins opposed in all of the Cr–Cr pairs at 3.13 Å, none at 3.19 Å and all at 5.42 Å", "energy_meV_per_magnetic_atom": -37}, {"order": "spins opposed in none of the Cr–Cr pairs at 3.13 Å, none at 3.19 Å and all at 5.42 Å", "energy_meV_per_magnetic_atom": -1.8}, {"order": "parallel spins on Cr with Ti2 opposed", "energy_meV_per_magnetic_atom": 0}]}, "structure": {"cell": {"a": 3.19, "b": 13.687, "c": 4.512}, "sites": [["Ti", "4c", 0, 0.086, 0.25], ["Ti", "4c", 0, 0.7509, 0.25], ["Cr", "4c", 0, 0.4206, 0.25]], "relaxed_in": "r²SCAN", "starting_structure": "a calculated one from the Open Quantum Materials Database"}, "ground_state": {"method": "r²SCAN", "program": "dft", "energy_above_hull_meV_per_atom": 78}, "notes_on_the_results": {"notes": ["By their coarse meshes of k-points, the list's energies can be several meV off.", "Spins are opposed in all of the Cr–Cr pairs at 3.13 Å and in all at 3.19 Å. The spins form alternating (112) layers, 1.8 Å apart.", "This is the lowest state found from 24 collinear starts. The list's distances and energies, per Cr, are from rougher runs with fewer k-points, on one structure close to the final one. With the two compared states relaxed and with the full k-points, this state lies 50 meV per Cr below parallel spins. The list leaves out further states, from +86 up.", "In its magnetic order, a distortion strains the crystal by up to 0.5% and shifts atoms by up to 0.04 Å, which is averaged out in the structure that is given."]}}